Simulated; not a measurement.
{"formula": "TiFeIrIn", "space_group": "F-43m", "property": "surface energy and work function", "of": {"face": "(1 1 0)", "termination": "TiFeIrIn, with TiFeIrIn at 2.22 Å beneath it as cut"}, "method": {"name": "r²SCAN on a slab", "program": "dft", "known_error": "In our r²SCAN tests on four faces of Fe and Ni, work functions were 0.25 to 1.0 eV too low, and Fe's mean surface energy matched measurement; other magnets' are untested."}, "notes": ["The slab was started in the crystal's magnetic order, and no other was tried at the face.", "The surface stress is rough: in our test on one face of a metal, it went from 0.8 to 1.9 N/m with the mesh and the thickness.", "The moments are sizes, for each element's outermost atoms, however deep those lie. Each is within a sphere whose radius is about 0.4 of its atom's shortest bond, so a change in that bond at the face changes the value by that alone.", "The cut breaks 14.5 Fe–Ir (3.14 Å), 14.5 Ti–In (3.14 Å), 7.2 Fe–In (2.71 Å), 7.2 Ir–In (2.71 Å), 7.2 Ti–Fe (2.71 Å) and 7.2 Ti–Ir (2.71 Å) bonds per nm², for the two new faces together.", "The slab is bare and stoichiometric. A learned potential (PET-OMat) chose its cut and starting positions, from which r²SCAN relaxed it. A reconstruction may have been missed, and no other thickness was tried.", "The values leave out spin–orbit coupling.", "The remaining notes are on the crystal's structure and ground state.", "r²SCAN puts the magnetic metals Cr, Fe and Co too low in energy beside many of their compounds, so one that has been made can seem unstable, most of all where that element is among its competing phases.", "r²SCAN can give a metal moments that are too large, or that the real one lacks, and can choose the wrong order."], "caution": "The crystal's structure or ground state is in some doubt; see the notes after the results.", "values": {"surface_energy_J_per_m2": 1.65, "work_function_eV": 4.49, "tensile_surface_stress_averaged_over_directions_N_per_m": 2.4, "outer_atoms_move_out_from_slab_middle_A": {"Fe": -0.14, "Ir": -0.17, "Ti": -0.15, "In": 0.43}, "moment_within_spheres_of_topmost_atoms_μB": {"Fe": 2.93}, "their_moment_within_spheres_in_the_crystal_μB": {"Fe": 2.57}}, "structure": {"cell": {"a": 6.259}, "sites": [["Ti", "4a", 0, 0, 0], ["Fe", "4c", 0.25, 0.25, 0.25], ["Ir", "4d", 0.75, 0.75, 0.75], ["In", "4b", 0.5, 0.5, 0.5]], "relaxed_in": "r²SCAN", "starting_structure": "a calculated one from the Open Quantum Materials Database", "slab": {"atoms": 48, "thickness_A": 13.3, "surface_cell": {"a": 7.64, "b": 7.64, "gamma": 71.1}}}, "ground_state": {"method": "r²SCAN", "program": "dft", "energy_above_hull_meV_per_atom": 132, "magnetic_order": "antiferromagnetic"}, "notes_on_the_results": {"notes": ["The remaining notes are on the crystal's structure and ground state.", "In its magnetic order, a distortion strains the crystal by up to 0.7%, which is averaged out in the structure that is given."]}, "run_times": {"this_property": ["The learned potential PET-OMat, first guess at the structure, which DFT may not use (16 atoms): 8 s on 4 vCPUs (AMD EPYC).", "The learned potential PET-OMat, screening and relaxations of candidate slabs, 3 runs (at most 96 atoms): from 74 s (1 face) to 2.4 min (7 faces) on 16 vCPUs (AMD EPYC), summing to 5.5 min.", "r²SCAN relaxation in a fixed cell, 4 runs (spin-polarised, cell with vacuum): from 5.8 min (48 atoms, 25 k-points, 6 steps) to 23 min (48 atoms, 25 k-points, 10 steps) on 16 vCPUs (Intel Xeon), summing to 56 min.", "r²SCAN single point, 7 runs (spin-polarised): from 4.3 min (48 atoms, 64 k-points, cell with vacuum) to 15 min (64 atoms, 45 k-points, cell with vacuum) on 16 vCPUs (Intel Xeon), summing to 61 min.", "Together these used 33 vCPU-hours.", "These runs were for 4 cuts of its faces together."]}}